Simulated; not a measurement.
{"material": "A free film of polar orthorhombic (Pca2₁) HfO2 with (001) faces, 4 layers of cations thick, in a 1×2 cell, at its crystal's own lattice, with 1 × (O²⁻ added on the polarisation's positive face and O²⁻ taken off on its negative one) in the cell", "series": ["A free film of polar orthorhombic (Pca2₁) HfO2 with (001) faces, in a 1×2 cell, at its crystal's own lattice, with 1 × (O²⁻ added on the polarisation's positive face and O²⁻ taken off on its negative one) in the cell. What changes is the thickness.", "A free film of a compound in the phase polar orthorhombic (Pca2₁) with (001) faces, 4 layers of cations thick, in a 1×2 cell, at its crystal's own lattice, with 1 × (O²⁻ added on the polarisation's positive face and O²⁻ taken off on its negative one) in the cell. What changes is the compound."], "method": "Plane-wave PAW DFT in VASP 6.6.1, with static nuclei and a 600 eV cutoff, on a neutral periodic film of Hf16O32 with 14 Å of vacuum and a dipole correction. It was cut from the crystal's r²SCAN+rVV10 structure (indexed on a cell of 5.225, 5.015 and 5.038 Å at 90.0°, 90.0° and 90.0°), with a face of 5.015 × 10.449 Å at 90.0°. Energies are on a 2×1 k-mesh that is shifted off Γ. Levels are on a 2×1 one with Γ, which can miss a band's edge, and so are HSE06's energies, as differences from r²SCAN+rVV10's. One-shot HSE06 is HSE06's energy and levels on r²SCAN+rVV10's orbitals, without self-consistency. There is no vibrational energy, substrate or electrode. The learned potential PET-MAD, with an electrostatic term of ours, relaxed 771 arrangements of a face on 1 cut of the crystal, with the inside held, and then 48 whole films. It also relaxed 24 starts made from the forms that like films take at another thickness or strain, in a smaller cell or in a like compound. This film comes from such a start. With steps from PET-MAD, r²SCAN+rVV10 relaxed 14 structures, and this is the lowest that keeps the phase. The others ended +0.22, +0.23, +0.37, +0.45, -0.54, -0.54, -0.58, +0.68, +0.71, -1.50, -1.88, -2.23 and -2.54 eV from it. No larger cell was searched, and no other phase unless this film or a like one fell into it. Its cations were cut only as they can be in the face's smallest cell. Every atom was free, with no symmetry. The other functionals' values are single points on that structure and on its crystal's. By our own marks, a film keeps its phase if at most a twentieth of its middle layers' bonds break, as few are new, and as vectors they lie within 0.35 Å of the crystal's on average. A bond that moves by over 1.2 Å counts as broken.", "known_errors": ["We have no measured energy for this sort of ending.", "The crystals' ionisation energies in HSE06, one-shot or self-consistent, against 9 from photoemission on oxides and GaN: 7% off on average (our mark is 10%), and 3 are too large in size; the changes between them are 71% off (mark 50%), and 24 of 27 go the right way. This missed our marks.", "A search with twice the effort, from another seed, found a lower form, by over 0.02 J/m², in 3 of 34 films with an ending or moved ions that keep their phase. The largest gain was 0.09 J/m², or 8% of their mean surface energy.", "The records give the forms so found, but a film with no such start may have missed as much.", "In PBEsol, Quantum ESPRESSO's energies for each area differ from VASP's by 1.1% on average, in 82 of our bare films.", "On average over the 348 of our bare HfO2 films that had both, one-shot HSE06 differs from self-consistent HSE06 by 0.3% in the energy for each area, +0.05 eV (+0.6%) in the ionisation energy and +0.13 eV (+2.5%) in the gap.", "Another code, our DFT code, with its own PAW files, puts the polar, antipolar and tetragonal crystals' r²SCAN+rVV10 energies over the monoclinic's within 2.1 meV per cation of VASP's, and within 3.5%."], "doubts": ["Some of these results are doubtful; see the notes after them."], "thickness_at_the_crystal's_density_nm": 1.01, "r²SCAN+rVV10_phase": "Of the 84 bonds that its middle has as cut, it has broken 1, and it has made 1 new. As vectors they lie 0.27 Å from the crystal's. The coordination there is 6.7. So it keeps its phase. It is only metastable, as another film that was found lies 2.54 eV a cell (159 meV per cation) lower in r²SCAN+rVV10, at the same lattice. Of the 84 bonds that that one's middle has as cut, it has broken 19, and it has made 9 new. As vectors they lie 0.84 Å from the crystal's. The coordination there is 6.3. So it has left its phase, as it was cut. Of the compound's crystals that we calculated, each turned and strained to fit, the nearest to its middle is tetragonal (P4₂/nmc), with the atoms a root-mean-square 0.50 Å off, and the next is polar orthorhombic (Pmn2₁), at 0.55 Å. That is no close fit.", "energies": {"about": "The film's energy over that of its crystal, for the area of its two faces, so it's their mean.", "surface_energy_J_per_m2": {"r²SCAN+rVV10": 2.309, "r²SCAN": 2.046, "PBEsol": 1.921, "LDA": 2.181, "one-shot HSE06": 1.888, "HSE06": 1.883, "spread_as_percent_of_the_main_value": 18}, "the_compound's_usual_phase": "monoclinic (P2₁/c)", "the_film's_energy_over_that_phase's_crystal_meV_per_cation": {"r²SCAN+rVV10": 988.8, "r²SCAN": 898.3, "PBEsol": 845.3, "LDA": 940.1, "one-shot HSE06": 843.5, "HSE06": 842.2}, "its_own_crystal's_part_of_that_meV_per_cation": {"r²SCAN+rVV10": 44.8, "r²SCAN": 61.7, "PBEsol": 60.0, "LDA": 48.6, "one-shot HSE06": 71.9, "HSE06": 72.4}, "energy_of_the_change_from_the_bare_film_eV": {"for": "each pair of charges", "r²SCAN+rVV10": 2.312, "r²SCAN": 2.705, "PBEsol": 1.905, "LDA": 1.081, "one-shot HSE06": 2.947, "HSE06": 2.941, "methods_agree_on_the_sign": "yes"}}, "r²SCAN+rVV10_stress": {"about": "The film's stress beyond its crystal's, as the mean of its two faces. It's positive where a face would shrink, and x is along the cell's first axis.", "surface_stress_N_per_m": {"xx": 0.17, "yy": 0.77, "xy": 1.98}}, "r²SCAN+rVV10_polarisation": {"the_crystal's_bound_charge_by_formal_charges": "1.82 e on each face of the cell (56 μC/cm²), positive on the bottom", "opposite_charge_of_the_moved_ions_e": 2, "cations'_mean_shift_against_the_anions_along_x_y_and_the_normal_A": {"in_the_crystal": [0.0, 0.0, -0.287], "in_the_film's_middle": [0.017, 0.023, -0.319]}, "about_that_shift": "The film's is the crystal's, plus the mean change in each middle cation's offset from the centre of the 8 anions that are its nearest in the unstrained crystal.", "that_shift_in_the_middle_along_the_crystal's_as_percent_of_it": 111}, "levels_eV": {"the_top's_vacuum_over_the_bottom's": {"r²SCAN+rVV10": 0.29, "r²SCAN": 0.28, "PBEsol": 0.26, "LDA": 0.27, "HSE06": 0.25}, "about_the_edges": "Against the vacuum beside each face. The film's own edges are its last filled and first empty levels, wherever in the film they lie. The crystal's edges are those of the bulk, placed by the mean potential at the middle layers' cations, so they leave out surface states and confinement.", "the_film's_own_edges": {"r²SCAN+rVV10": {"top": {"ionisation_energy": 7.37, "electron_affinity": 3.66}, "bottom": {"ionisation_energy": 7.09, "electron_affinity": 3.38}, "gap": 3.71}, "one-shot HSE06": {"top": {"ionisation_energy": 8.12, "electron_affinity": 3.2}, "bottom": {"ionisation_energy": 7.84, "electron_affinity": 2.92}, "gap": 4.92}, "HSE06": {"top": {"ionisation_energy": 8.08, "electron_affinity": 3.28}, "bottom": {"ionisation_energy": 7.82, "electron_affinity": 3.02}, "gap": 4.8}}, "the_crystal's_edges": {"r²SCAN+rVV10": {"top": {"ionisation_energy": 8.13, "electron_affinity": 3.12}, "bottom": {"ionisation_energy": 7.84, "electron_affinity": 2.83}, "gap": 5.01}, "one-shot HSE06": {"top": {"ionisation_energy": 8.88, "electron_affinity": 2.61}, "bottom": {"ionisation_energy": 8.6, "electron_affinity": 2.32}, "gap": 6.27}, "HSE06": {"top": {"ionisation_energy": 8.87, "electron_affinity": 2.69}, "bottom": {"ionisation_energy": 8.61, "electron_affinity": 2.44}, "gap": 6.18}}}, "r²SCAN+rVV10_structure": {"about": "Coordinations are Hoppe's effective ones, with their weighted bond lengths. An anion's charge is Bader's, with its hydrogens'. A face's anions are those down to 1.2 Å under its outer layer of cations.", "space_group_within_0.05_A": "P1", "its_cut_leaves_two_like_faces": false, "the_crystal": {"coordination": 6.8, "bond_A": 2.131, "bader_charge_e": 2.66, "anions": ["8 O on 3 cations at 2.10 Å, -1.32 e", "8 O on 4 cations at 2.17 Å, -1.34 e"]}, "layers_of_cations_from_the_top": {"coordination": [5.2, 6.7, 6.6, 4.8], "bond_A": [2.068, 2.138, 2.124, 2.03], "bader_charge_e": [2.58, 2.66, 2.65, 2.57]}, "spacings_between_them_A": [2.446, 2.494, 2.548], "their_changes_from_the_crystal's_percent": [-2.9, -1.0, 1.1], "each_face's_anions_and_any_foreign_ones_inside": {"top": ["3 O on 2 cations at 2.00 Å, -1.23 e", "4 O on 3 cations at 2.15 Å, -1.33 e", "1 O on 4 cations at 2.21 Å, -1.36 e"], "bottom": ["5 O on 2 cations at 1.98 Å, -1.26 e", "2 O on 4 cations at 2.23 Å, -1.37 e"]}, "cell_A": [[5.015, 0.0, 0.0], [0.0, 10.449, 0.0], [0.0, 0.0, 24.0]], "fractional_positions": {"O": "0.4593 0.1371 0.7077; 0.4698 0.8659 0.7044; 0.4876 0.4138 0.7038; 0.8812 0.6857 0.6423; 0.9152 0.1769 0.6364; 0.0509 0.4244 0.6304; 0.0215 0.9281 0.6243; 0.4157 0.6190 0.6090; 0.4395 0.1137 0.6021; 0.5248 0.3628 0.6019; 0.5041 0.8726 0.5993; 0.8856 0.5607 0.5415; 0.1005 0.2912 0.5348; 0.0685 0.8044 0.5238; 0.8992 0.0570 0.5229; 0.4626 0.6328 0.5031; 0.5710 0.3691 0.5027; 0.4432 0.1259 0.4960; 0.5329 0.8805 0.4940; 0.1130 0.4513 0.4601; 0.0690 0.9366 0.4245; 0.9365 0.1917 0.4245; 0.9362 0.6762 0.4208; 0.5549 0.3818 0.3986; 0.4666 0.6208 0.3970; 0.4703 0.1296 0.3860; 0.5459 0.8781 0.3842; 0.0233 0.4119 0.3419; 0.0820 0.8201 0.3212; 0.9611 0.1000 0.3137; 0.5916 0.6212 0.2933; 0.5276 0.3288 0.2923", "Hf": "0.6553 0.0141 0.6614; 0.2872 0.2660 0.6599; 0.2430 0.7791 0.6511; 0.7033 0.5025 0.6498; 0.7293 0.7369 0.5583; 0.7448 0.2240 0.5575; 0.2426 0.4728 0.5509; 0.2464 0.9829 0.5478; 0.7346 0.5152 0.4560; 0.2798 0.2749 0.4504; 0.2813 0.7583 0.4471; 0.7118 0.0253 0.4451; 0.2118 0.9870 0.3505; 0.7545 0.7325 0.3484; 0.7867 0.2557 0.3443; 0.3886 0.4783 0.3309"}}, "notes_on_the_results": {"doubts": ["Any faces with which it leaves its phase are passed over, so its faces needn't be those that it has at other thicknesses.", "No barrier towards the lower film was calculated, so this one may only rest on a shoulder on the way there.", "The bare film leaves this phase, so the energy of the change from it includes that, and is only rough. "]}, "run_times": ["a crystal's r²SCAN+rVV10 relaxation in VASP, with steps from PET-MAD, 6 runs (12 atoms): 264 to 519 s each on 8 vCPUs (AMD EPYC).", "a search of the faces with the learned potential PET-MAD, 5 runs (24 to 48 atoms): 218 to 800 s each on 16 vCPUs (AMD EPYC, Intel Xeon).", "a film's r²SCAN+rVV10 relaxation in VASP, with steps from PET-MAD, 23 runs (24 to 48 atoms): 166 to 2,338 s each on 16 vCPUs (AMD EPYC, Intel Xeon).", "relaxations with the learned potential PET-MAD, 6 runs (24 to 48 atoms): 37 to 119 s each on 8 vCPUs (AMD EPYC, Intel Xeon).", "a film's single points in VASP, in r²SCAN+rVV10, r²SCAN, PBEsol and the LDA, with Bader's charges by critic2, 2 runs (24 to 48 atoms): 350 to 854 s each on 16 vCPUs (AMD EPYC).", "a film's one-shot HSE06 single point in VASP, after one in r²SCAN+rVV10, 2 runs (24 to 48 atoms): 233 to 484 s each on 16 vCPUs (AMD EPYC).", "a film's HSE06 single point in VASP, after one in r²SCAN+rVV10 (48 atoms): 1,426 s on 32 vCPUs (Intel Xeon).", "a crystal's single points in VASP, in r²SCAN+rVV10, r²SCAN, PBEsol and the LDA, with Bader's charges by critic2, 3 runs (12 to 24 atoms): 144 to 327 s each on 8 vCPUs (AMD EPYC).", "a crystal's one-shot HSE06 single point in VASP, after one in r²SCAN+rVV10, 4 runs (12 to 24 atoms): 109 to 200 s each on 8 vCPUs (AMD EPYC).", "a crystal's HSE06 single point in VASP, after one in r²SCAN+rVV10, 3 runs (12 to 24 atoms): 583 to 1,399 s each on 32 vCPUs (AMD EPYC).", "a crystal's r²SCAN+rVV10 relaxation in VASP, with steps from PET-MAD, 3 runs (12 to 24 atoms): 415 to 482 s each on 16 vCPUs (AMD EPYC).", "a crystal's single points in VASP, in r²SCAN+rVV10, r²SCAN, PBEsol and the LDA, with Bader's charges by critic2 (12 atoms): 176 s on 16 vCPUs (AMD EPYC).", "a film's HSE06 single point in VASP, after one in r²SCAN+rVV10 (24 atoms): 1,152 s on 16 vCPUs (AMD EPYC).", "a crystal's HSE06 single point in VASP, after one in r²SCAN+rVV10 (12 atoms): 427 s on 16 vCPUs (AMD EPYC)."]}